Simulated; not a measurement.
{"formula": "SiC", "space_group": "F-43m", "property": "Seebeck coefficient against doping and temperature", "of": {"carriers": "electrons"}, "method": {"name": "Boltzmann equation at a constant relaxation time, on HSE06's bands with spin–orbit coupling, as our own script fitted them to its levels and r²SCAN's", "program": "The DFT code and BoltzTraP2 26.3.1", "known_error": "In our only tests with gaps over 1 eV in r²SCAN, on three oxides and TiCoSb, whose gaps reach 2.2 eV, it fell short of all 14 measured coefficients, typically by a third."}, "notes": ["BoltzTraP2 interpolated the bands from 267 k-points that symmetry leaves distinct, and misses further points near the edges by about 2 meV.", "Each mass is that of one parabolic band with as many electrons and the same conductivity or Seebeck coefficient.", "While one sign of carrier conducts, the coefficient depends on how the relaxation time changes with energy, and not on its length. The second set of values has scattering in proportion to the density of states, which in doped crystals missed measurements by more, nearly always falling short, and sometimes had the wrong sign.", "The highest power factor is sought among the dopings of 10¹⁷ to 10²¹ per cm³ that give the coefficient the carriers' own sign, and leave the Fermi level within 0.5 eV of the gap.", "Doping only moves the Fermi level in the static crystal's bands, which is crude at 10²¹ per cm³. Phonon drag and polarons are left out, and whether the crystal can be so doped or so heated isn't calculated.", "The remaining notes are on the crystal's structure and ground state.", "The gap in r²SCAN is typically 20 to 30% too narrow, by our tests."], "caution": "Some of these results are doubtful; see the notes after them.", "structure": {"cell": {"a": 4.356}, "sites": [["Si", "4a", 0, 0, 0], ["C", "4c", 0.25, 0.25, 0.25]], "relaxed_in": "r²SCAN", "starting_structure": "a measured one from the Crystallography Open Database"}, "values": {"net_doping_per_cm3": [1e+18, 1e+19, 1e+20, 1e+21], "seebeck_coefficient_microvolt_per_K": {"300 K": [-439, -246, -87, null], "600 K": [-529, -333, -151, null], "900 K": [-582, -385, -196, -61]}, "seebeck_coefficient_with_scattering_by_density_of_states_microvolt_per_K": {"300 K": [-390, -202, -60, null], "600 K": [-481, -286, -112, null], "900 K": [-534, -337, -153, -33]}, "conductivity_over_relaxation_time_1e18_per_ohm_m_s": {"300 K": [0.097, 0.97, 9.4, null], "600 K": [0.095, 0.94, 9.3, null], "900 K": [0.092, 0.92, 9.1, 81]}, "fermi_level_above_the_conduction_band_bottom_eV": {"300 K": [-0.07, 0.0, 0.11, null], "600 K": [-0.19, -0.06, 0.09, null], "900 K": [-0.33, -0.15, 0.06, 0.5]}, "conductivity_mass_in_electron_masses": {"300 K": [0.29, 0.29, 0.3, null], "600 K": [0.3, 0.3, 0.3, null], "900 K": [0.31, 0.31, 0.31, 0.35]}, "seebeck_mass_in_electron_masses": {"300 K": [0.66, 0.66, 0.66, null], "600 K": [0.66, 0.66, 0.66, null], "900 K": [0.66, 0.66, 0.67, 0.69]}, "highest_power_factor_over_relaxation_time_1e10_W_per_m_K2_s": {"300 K": 7.7, "600 K": 21, "900 K": 38}, "doping_at_that_power_factor_per_cm3": {"300 K": 5e+19, "600 K": 1e+20, "900 K": 2e+20}, "seebeck_coefficient_at_that_power_factor_microvolt_per_K": {"300 K": -132, "600 K": -133, "900 K": -136}, "gap_of_these_bands_eV": 2.22}, "ground_state": {"method": "r²SCAN", "program": "dft", "energy_above_hull_meV_per_atom": 0, "magnetic_order": "none"}, "notes_on_the_results": {"notes": ["The bands are r²SCAN's, corrected by a fit to HSE06's own levels at 64 k-points. Near the edges the fit misses a point that is left out of it by about 1 meV, on average.", "The bands have a gap of 2.22 eV, against a gap of 1.71 eV in r²SCAN with spin–orbit coupling.", "Within 0.3 eV of their bottom, the conduction bands have minima at X (3 valleys). Valleys with a barrier of under 15 meV between them count as one.", "A null Seebeck coefficient at one doping is where the Fermi level would lie over 0.5 eV beyond the gap, which wasn't calculated.", "The remaining notes are on the crystal's structure and ground state.", "One structure of this formula that might lie lower, SiC (space group R3m, with 98 atoms in its primitive cell), went uncalculated, so the energy above the hull may be too low."]}, "run_times": {"this_property": ["r²SCAN+SOC single point with band energies, 6 runs (2 atoms, 432 k-points): from 2 s (bands at 16 k-points) to 4 s (bands at 113 k-points) on 4 vCPUs, summing to 18 s.", "Gaussian-process model of a hybrid's correction to the bands, 3 runs: 1 to 2 s each on 4 vCPUs (AMD EPYC), summing to 4 s.", "HSE06+SOC single point with band energies, 2 runs (2 atoms, 6×6×6 k-mesh, light settings): 29 s (bands at 20 k-points) and 53 s (bands at 28 k-points) on 16 vCPUs (AMD EPYC).", "BoltzTraP2, band interpolation and Boltzmann transport (2 atoms, 8 bands, 267 irreducible k-points): 49 s on 4 vCPUs (AMD EPYC).", "BoltzTraP2, band interpolation and search for valleys (2 atoms, 8 bands, 267 irreducible k-points): 59 s on 4 vCPUs (AMD EPYC).", "Together these used 31 vCPU-minutes."]}}